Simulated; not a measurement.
{"formula": "VP2O7", "space_group": "P2_1", "property": "magnetic ground state among collinear orders", "method": {"name": "r²SCAN+U (U = 1 eV on V)", "program": "dft", "known_error": "On oxides and halides with a U in our tests, it told rightly whether a magnet has a net moment or is an antiferromagnet in 158 of 184, missed measured ordered moments by 0.3 μB on average, and gave an order to 10 of 11 that really have none."}, "notes": ["The moments are spins alone, and a site's is that within a sphere whose radius is about 0.4 of its atom's shortest bond.", "A U can give moments to a compound with one d electron that really has none, as it does the metal SrVO₃, and VO₂, whose ions really pair."], "caution": "Some of these results are doubtful; see the notes after them.", "values": {"magnetic_order": "ferromagnetic", "kind_of_order_is_decided_in_this_method": false, "net_moment_μB_per_formula_unit": 1.0, "magnetisation_T": 0.093, "site_moments_μB": {"V": 0.82}, "list_of_orders": [{"order": "parallel spins", "energy_meV_per_magnetic_atom": 0}, {"order": "spins opposed in all of the V–V pairs at 4.80 Å, none at 5.10 Å, all at 5.63 Å and none at 6.89 Å", "energy_meV_per_magnetic_atom": 0.1}, {"order": "spins opposed in none of the V–V pairs at 4.80 Å, none at 5.10 Å, all at 5.63 Å and all at 6.89 Å", "energy_meV_per_magnetic_atom": 0.2}, {"order": "spins opposed in none of the V–V pairs at 4.80 Å, half at 5.10 Å, half at 5.63 Å and none at 6.89 Å", "energy_meV_per_magnetic_atom": 0.5}]}, "structure": {"cell": {"a": 4.803, "b": 7.903, "c": 6.893, "beta": 106.02}, "sites": [["V", "2a", 0.2124, 0, 0.2264], ["P", "2a", 0.2332, 0.2688, 0.602], ["P", "2a", 0.3929, 0.682, 0.0094], ["O", "2a", 0.0301, 0.8249, 0.33], ["O", "2a", 0.1359, 0.1668, 0.411], ["O", "2a", 0.1563, 0.5507, 0.9631], ["O", "2a", 0.2797, 0.8603, 0.0146], ["O", "2a", 0.4108, 0.1389, 0.7687], ["O", "2a", 0.4114, 0.1722, 0.1315], ["O", "2a", 0.4252, 0.4191, 0.5905]], "relaxed_in": "r²SCAN+U (U = 1 eV on V)", "starting_structure": "a measured one from the Crystallography Open Database"}, "ground_state": {"method": "r²SCAN+U", "program": "dft", "energy_above_hull_meV_per_atom": 0}, "notes_on_the_results": {"notes": ["By their coarse meshes of k-points, the list's energies can be several meV off.", "The lowest orders that were compared lie within 1 meV per magnetic atom of each other, so in this method the crystal would order only below about 10 K, if at all, unless other pairs of spins couple more strongly.", "The magnetic order is undecided, since the lowest states are too close to rank with confidence. One of them has opposed spins and no net moment, and the values are for another.", "This is the lowest state found from 13 collinear starts. The list's distances and energies, per V, are from rougher runs with fewer k-points, on the structure relaxed from parallel spins. With the full k-points, and relaxed only where that promised a gain, the best other state lies 0.1 meV per V higher. The gap depends on the order: in r²SCAN+U and on the same k-points, another state, with opposed spins and no net moment, has a gap that is 0.26 eV wider. The list leaves out further states, from +0.5 up.", "The electrons with a U may settle in several states, and this is the lowest that a search found in this cell."]}}